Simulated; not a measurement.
{"formula": "Sr6In5", "space_group": "Immm", "property": "magnetic ground state among collinear orders", "method": {"name": "r²SCAN", "program": "dft", "known_error": "On metals with no moment on V to Ni or in an f shell in our tests, it told rightly whether a magnet has a net moment or is an antiferromagnet in 4 of 7, gave moments to 7 of 18 that have no magnetic order, and made weak magnets' moments several times too large. Its competing phases and elements may have used any of our builds. Put on one zero, their energies agreed within 0.13 meV per atom in nine of ten, but about one magnetic run in fifty ended in another state."}, "notes": ["The moments are spins alone, and a site's is that within a sphere whose radius is about 0.4 of its atom's shortest bond.", "A label such as In1 counts that element's sites, in the structure's order."], "caution": "Some of these results are doubtful; see the notes after them.", "values": {"magnetic_order": "ferrimagnetic", "kind_of_order_is_decided_in_this_method": true, "net_moment_μB_per_formula_unit": 0.91, "magnetisation_T": 0.026, "site_moments_μB": {"In1": 0.22, "In2": -0.18, "In3": 0.24}, "spin_polarisation_at_fermi_level_percent": -63, "list_of_orders": [{"order": "the ground state's order (spins opposed in all of the In2–In3 pairs at 3.92 Å)", "energy_meV_per_magnetic_atom": 0}, {"order": "no moments", "energy_meV_per_magnetic_atom": 1.0}]}, "structure": {"cell": {"a": 5.706, "b": 8.185, "c": 17.133}, "sites": [["Sr", "4g", 0, 0.2493, 0], ["Sr", "8l", 0, 0.2489, 0.3367], ["In", "2b", 0, 0.5, 0.5], ["In", "4i", 0, 0, 0.1712], ["In", "4j", 0.5, 0, 0.3283]], "relaxed_in": "r²SCAN", "starting_structure": "a calculated one from the Alexandria database"}, "ground_state": {"method": "r²SCAN", "program": "dft", "energy_above_hull_meV_per_atom": 39}, "notes_on_the_results": {"notes": ["By their coarse meshes of k-points, the list's energies can be several meV off.", "The polarisation is averaged over about 0.1 eV, and is negative since it favours the minority spin.", "Spins are opposed in all of the In2–In3 pairs at 3.92 Å and in all of the In1–In2 pairs at 4.09 Å. DFT often gives a metal weak moments that the real one lacks, so this one's may not be real.", "This is the lowest state found from 27 collinear starts. The list's distances and energies, per In, are from rougher runs with fewer k-points, on the structure relaxed from parallel spins. Some spins of a parallel start turned over by themselves, so there is no relaxed parallel state to compare with."]}}